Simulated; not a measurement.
{"formula": "Cs2NaCuCl6", "space_group": "Fm-3m", "property": "refractive index and optical absorption", "method": {"name": "r²SCAN+rVV10 by independent particles, moved to HSE06's gap, without excitons, local fields, phonons or spin–orbit coupling", "program": "dft", "known_error": "We have no test on magnets, and in our tests on 54 other crystals with direct gaps over 1.2 eV, it missed the refractive index measured below the gap by 3% on average."}, "notes": ["HSE06 can hold up moments and open a false gap in a compound of more than divalent copper that is really a metal.", "The onsets share the error of HSE06's gap. In our tests on 44 magnetic insulators of 3d metals, HSE06 missed the measured gap, mostly an edge of absorption, by 0.7 eV on average, and was usually too wide.", "The remaining notes are on the crystal's structure and ground state.", "Without a U, the gap in r²SCAN+rVV10 of a compound with moments on an open d shell can be several times too narrow.", "r²SCAN+rVV10 can choose the wrong magnetic order, or give one to a crystal that really has none."], "caution": "Some of these results are doubtful; see the notes after them.", "values": {"refractive_index_at_long_wavelengths": 2.07, "electronic_permittivity": 4.3, "refractive_index_at_589_nm": 2.92, "abbe_number": null, "onset_of_direct_absorption_at_1_per_μm_eV": 1.61, "onset_above_band_gap_eV": 0.17, "onset_of_direct_absorption_at_10_per_μm_eV": 1.9, "direct_absorption_at_589_nm_per_μm": 43, "efficiency_of_an_ideal_solar_cell_0.5_μm_thick_by_direct_absorption_percent": 24.4}, "structure": {"cell": {"a": 10.193}, "sites": [["Cs", "8c", 0.25, 0.25, 0.25], ["Na", "4a", 0, 0, 0], ["Cu", "4b", 0.5, 0.5, 0.5], ["Cl", "24e", 0.2689, 0, 0]], "relaxed_in": "r²SCAN+rVV10", "starting_structure": "a calculated one from the Alexandria database"}, "ground_state": {"method": "r²SCAN+rVV10", "program": "dft", "energy_above_hull_meV_per_atom": 12, "magnetic_order": "antiferromagnetic"}, "notes_on_the_results": {"notes": ["Every transition is moved up by 0.87 eV, which makes the least direct gap 1.53 eV, as in HSE06. The band gap in HSE06 is 1.44 eV, and without phonons nothing is absorbed between the two.", "The transition across r²SCAN+rVV10's least direct gap is forbidden or nearly so: its Kane energy 2|p|²/m is under 0.01 eV. The first transition at that point whose mean Kane energy is 1 eV or more lies 2.25 eV higher.", "Some polarisation reaches 1 per μm at 1.59 eV, and at 1.70 eV all of them do, a spread of 0.11 eV.", "Up to 9 eV, the mean ε₂, smoothed by 0.1 eV, has peaks of 8.5 at 2.1 eV and 5.6 at 4.0 eV.", "Light of 589 nm lies above the direct gap, so the index there is the real part of a complex one, which we haven't tested and which can change fast with the wavelength. The mean index doesn't rise from 656 nm to 486, where it is 3.10 and 1.13, so it has no Abbe number.", "Sunlight (AM1.5G) offers 31.2 mA/cm² above the band gap of 1.44 eV, of which a film 500 nm thick on a mirror, with no reflection at its front, absorbs 23.3 by direct transitions. With only the radiative loss of a perfect absorber with that gap, a film's efficiency would be 24.4%. That is as uncertain as the absorption near the edge.", "The shift exceeds the gap that it corrects, so the strength of the absorption near the edge is uncertain. Where that absorption is strong, the index is uncertain too, even at long wavelengths. In a magnet one shift for all transitions is crude, and those within an ion's own shell, which colour many such crystals, are missing. Its magnetic order, with its orbitals, has less symmetry than the given structure, and so adds to any difference between polarisations. Domains, or warmth, would average that part out.", "The order of its spins splits polarisations that the given structure makes alike, so the spread of the onsets is unsure, and the birefringence may owe something to that order."]}, "run_times": {"this_property": ["HSE06 single point with band energies (20 atoms, 18 k-points, bands at 5 k-points, spin-polarised): 45 s on 16 vCPUs (Intel Xeon).", "r²SCAN+rVV10 single point with independent-particle optics (20 atoms, 108 k-points, 183 bands, k·p interpolation between the k-points, spin-polarised): 68 s on 16 vCPUs (Intel Xeon).", "r²SCAN+rVV10 single point with independent-particle optics (20 atoms, 108 k-points, 1 k-point for the optics, 31 empty bands, spin-polarised): 22 s on 16 vCPUs (AMD EPYC).", "Together these used 36 vCPU-minutes."]}}